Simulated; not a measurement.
{"formula": "AlVF5", "space_group": "Immm", "property": "lattice thermal conductivity", "of": {"temperature_K": 300}, "method": {"name": "harmonic phonons by finite displacements in r²SCAN+U", "program": "Our DFT code for the forces and phonopy 4.13 for the interpolation, with our own scripts for the force constants and sums", "known_error": "In our tests of r²SCAN, 11 of 136 crystals with a measured structure had an imaginary mode, and in 7 crystals whose lowest mode was at 20i to 73i cm⁻¹, VASP's lay within 9 cm⁻¹ of it."}, "notes": ["Wavevectors q are in the reciprocal axes of the conventional cell.", "The remaining notes are on the crystal's structure and ground state.", "In our tests on five chlorides and bromides, the gap in r²SCAN with a U was up to 1.5 eV too narrow. We have tested no fluoride, whose gap may be several eV too narrow.", "r²SCAN+U can choose the wrong magnetic order, or give one to a crystal that really has none."], "caution": "Some of these results are doubtful; see the notes after them.", "values": {"conductivity_W_per_m_K": null}, "structure": {"cell": {"a": 3.542, "b": 6.204, "c": 7.599}, "sites": [["Al", "2a", 0, 0, 0], ["V", "2c", 0.5, 0.5, 0], ["F", "2b", 0, 0.5, 0.5], ["F", "4g", 0, 0.2962, 0], ["F", "4i", 0, 0, 0.2329]], "relaxed_in": "r²SCAN+U (U = 1 eV on V)", "starting_structure": "a calculated one from the Alexandria database"}, "ground_state": {"method": "r²SCAN+U", "program": "our DFT code", "energy_above_hull_meV_per_atom": 34, "magnetic_order": "ferromagnetic", "kind_of_order_is_decided_in_this_method": false}, "notes_on_the_results": {"notes": ["No conductivity was calculated, since the Boltzmann equation needs every phonon to be real.", "There are imaginary modes at 2 of the 12 wavevectors that were calculated. The lowest calculated mode is 53i cm⁻¹ at q = (1/2, 1/2, 0). It has 100% of its kinetic energy on F. F moves furthest. So the crystal would distort at 0 K, unless zero-point motion prevents it. Heat can make such a structure stable, which harmonic phonons can't show.", "The remaining notes are on the crystal's structure and ground state.", "The magnetic order is undecided, since the lowest states are too close to rank with confidence."]}, "run_times": {"this_property": ["Our DFT code, r²SCAN+U single point, 11 runs (7 atoms, 256 k-points, spin-polarised): 13 to 33 s each on 4 vCPUs (AMD EPYC), summing to 5.1 min.", "Our DFT code, r²SCAN+U single point, 68 runs (spin-polarised): from 9 s (14 atoms, 128 k-points) to 39 s (28 atoms, 64 k-points) on 16 vCPUs (AMD EPYC), summing to 27 min.", "Our DFT code, PBEsol+U single point, 2 runs (7 atoms, spin-polarised): 7 s (144 k-points) and 12 s (540 k-points) on 4 vCPUs (AMD EPYC).", "Our DFT code, PBEsol+U relaxation (7 atoms, 144 k-points, spin-polarised, 5 steps): 10 s on 4 vCPUs (AMD EPYC).", "Our DFT code, PBEsol+U single point with band energies, 2 runs (7 atoms, 540 k-points, spin-polarised): 12 s (bands at 15 k-points) and 18 s (bands at 141 k-points) on 4 vCPUs (AMD EPYC).", "Our DFT code, PBEsol+U DFPT permittivity and Born charges with their ground state (7 atoms, 192 k-points, further k-points of its own for the field's response, spin-polarised): 11 s on 16 vCPUs (AMD EPYC).", "phonopy, phonon spectrum and thermal properties from given force constants (7 atoms): 3 s on 4 vCPUs (AMD EPYC).", "phonopy, phonon density of states from given force constants (7 atoms): 2 s on 4 vCPUs (AMD EPYC).", "Together these used 7.6 vCPU-hours."]}}